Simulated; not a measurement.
{"step": "Ru(C6H6)(tmm)* → Ru(cyclo[CCHCHCHCHCH])(tmm)* + H*", "covered_by": "tmm*, 5 in the cell, or 3.1 a nm²", "abbreviations": {"tmm": "trimethylenemethane, C4H6", "C6H6": "benzene, C6H6"}, "face": "Ru(0001)", "about": "Part of a network of reactions for the thermal atomic layer deposition of Ru on itself. The slab was cut from the crystal at rev-vdW-DF2's lattice (a = 2.711, c = 4.276 Å), and is 6.4 Å thick, with its lowest 50% of atoms held. In rev-vdW-DF2's tests of this slab with Cl, CO and an adatom, a finer k-mesh than the energies' moved an energy of adsorption by up to 0.01 eV (0.5%), a wider cell (where the site was the same) by 0.01 eV (0.6%), and more held layers by 0.07 eV (3.3%), where the percentages are of those energies' mean size.", "method": "Plane-wave PAW DFT in our DFT code. rev-vdW-DF2 made the structures and vibrations, from starts that learned potentials proposed, and r²SCAN+rVV10, optB88-vdW and RPBE are single points on those structures. optB88-vdW is close kin to rev-vdW-DF2, so their agreement shows little. RPBE has no dispersion, so it binds large fragments too weakly, to the slab and to each other. A star marks what is adsorbed. Energies are electronic, with no zero-point energy unless they say so. PET-MAD ran with D3 dispersion. The slab is Ru100, with its lowest 50 atoms held, in a cell of 1.59 nm² by 27.5 Å, with a dipole correction. Its k-mesh is 2×2 shifted for structures and 3×3 shifted for energies, which are extrapolated from a Gaussian smearing of 0.2 eV. Each energy had a search for lower electronic states. rev-vdW-DF2's also tested for a magnet, and the other methods have spin only where it found one. In a bond or a structure the slab's atoms are marked (s) and the layer's (l), and z is from the slab's highest atom under the layer alone. Atoms count as bonded within 1.22 times the sum of their covalent radii plus 0.1 Å, and hollows of different stacking aren't told apart. Wavenumbers are with the slab held still, so by the reduced mass the stretch of a bond to one of its atoms is too low, by up to about half where that atom is much the lighter. The layer is held still too, so the stretch of a heavy atom's bond to one of its light atoms can be several times too low. The layer's copies are spectators, and whatever the equation names is added to them. Every structure has that same count, which stay whole on the slab but are arranged anew, and its energy is taken against the layer alone, as its own search arranged it, which needn't be the lowest way. What is added can squeeze the spectators into the rest of a small cell, which can cost more than on a wide face at this coverage. Only a metal atom that is added, bare or in a complex, may bond to spectators, and not if one of its ligands is their like. Any other bond to one counts as another species, and so as another step. Whether such a layer would form, or last at a process's temperature, isn't tested here. Each reactant and product is at its lowest found, in a cell of its own with the whole layer. But Ru(C6H6)(tmm)* was sought by landing the free molecule, so a lower form may lie behind a barrier. A path may pass through such a form, and the values still count from the given one.", "the_layer_alone_in_rev-vdW-DF2": {"copies_by_their_bonds": {"C to 1 Ru (×4)": 3, "C to 1 Ru (×3)": 2}}, "search": "The learned potential PET-MAD began 18 scans and 40 guesses with the bonds half made, tried tops in 112 further arrangements of the spectators, and refined the lowest. DFT tried 3 of its lowest paths, and a lower one may exist. Moves between sites, of the spectators too, are taken to be faster than the step.", "known_errors": ["Against 15 barriers of small molecules on Ru, Rh, Ir and NiAl, derived from measurements (three are those of functionals that match molecular beams, one of them RPBE), the mean absolute error was 0.41 eV (46% of the mean size) in rev-vdW-DF2, 0.50 (55%) in r²SCAN+rVV10, 0.35 (39%) in optB88-vdW and 0.16 (18%) in RPBE. On average rev-vdW-DF2 put the 7 from the gas 0.56 eV (77%) too low, the 5 splittings on the surface 0.29 eV (31%) too low and the 3 recombinations 0.28 eV (22%) too high. In rev-vdW-DF2, 29 differences between them of over 0.2 eV (0.87 on average) were 58% off, and 86% had the right sign. So rev-vdW-DF2 missed our pass mark (0.2 eV and 25%, with differences under 50% off and 85% right in sign). RPBE met it. Trends between faces are barely tested. No measured case had a halogen, a precursor or a large ligand, or was on Mo or a silicide.", "In all 26 whole reactions that were checked against tabulated enthalpies (of metal halides, carbonyls and RuO₄), all four methods put the way from the gaseous precursor to the film too far uphill, by a mean 1.6 to 1.9 eV a molecule (47% to 57% of the mean size). Their spread doesn't show this error, and how it's shared among the steps is unknown.", "That check is of clean faces. Among spectators only two values were checked, water's binding among O on Ru and CO's barrier to burning among O on Rh (with 0.44 of a layer, against the measured 0.5), and the mean absolute error was 0.18 eV (20% of the mean size) in rev-vdW-DF2, 0.33 (37%) in r²SCAN+rVV10, 0.18 (21%) in optB88-vdW and 0.27 (30%) in RPBE. These are too few for a pass.", "A lower arrangement may exist. A fragment that is no step's reactant has seldom had such a start.", "Of 161 random states and tops on covered faces, a search twice as long from another seed found one lower by over 0.1 eV for 29 (18%), by 1.12 eV at most, and only a higher one for 25. It found one for 1 of the 2 that had none.", "In 14 random cases with no spin in the narrower cells, VASP's r²SCAN+rVV10 gave the saddles' heights over their two ends within 0.008 eV of this program's on average (1.0% of their mean size), and 0.04 eV at worst."], "outcome": "The top is a saddle that was converged on DFT's forces, with a negative curvature along its mode. DFT relaxations from its two sides gave the structures before and after it. Those could stop at 0.05 eV/Å, so either may be a shelf and no true minimum.", "top_above_the_reactants_eV": {"covered": {"rev-vdW-DF2": 1.81, "r²SCAN+rVV10": 1.61, "optB88-vdW": 2.02, "RPBE": 3.53, "range": "1.92 eV, 86% of their mean size (0.41 eV without RPBE)"}, "clean": {"rev-vdW-DF2": 0.7, "r²SCAN+rVV10": 0.69, "optB88-vdW": 0.78, "RPBE": 0.75}}, "top_above_the_free_molecule_eV": {"covered": {"rev-vdW-DF2": 1.27, "r²SCAN+rVV10": 0.97, "optB88-vdW": 1.3, "RPBE": 3.86, "range": "2.89 eV, 156% of their mean size (0.33 eV without RPBE)", "signs": "agree"}, "clean": {"rev-vdW-DF2": -1.04, "r²SCAN+rVV10": -1.4, "optB88-vdW": -0.86, "RPBE": 0.94}}, "rise_of_the_top_from_the_clean_face_eV": {"rev-vdW-DF2": 2.31, "r²SCAN+rVV10": 2.37, "optB88-vdW": 2.16, "RPBE": 2.92, "range": "0.76 eV, 31% of their mean size (0.21 eV without RPBE)", "signs": "agree"}, "rates": {"about": "By transition-state theory, at kT/h over the highest in free energy of the top and the two sides, with no tunnelling, diffusion or count of equivalent paths. Where two fragments meet, a constant is per site, and is to be multiplied by both coverages. The adsorbate's atoms vibrate harmonically on a rigid slab, with imaginary modes and those under 50 cm⁻¹ raised to that, which understates the entropy of what is loosely bound. They leave out the layer's own vibrations and the entropy of its arrangements. The products apart have no energy here, so no rise to them is counted.", "°C": [200, 300, 400], "forward": {"rev-vdW-DF2_zero_point_change_to_the_top_eV": -0.17, "rev-vdW-DF2_prefactor_over_the_top_at_300_°C_per_s": "6.2e+11", "log10_rate_constant_per_s": {"rev-vdW-DF2": [-5.7, -2.6, -0.4], "r²SCAN+rVV10": [-3.6, -0.9, 1.1], "optB88-vdW": [-7.9, -4.4, -2.0], "RPBE": [-24.0, -17.7, -13.2], "range": [20.4, 16.8, 14.3], "range_without_RPBE": [4.3, 3.5, 3.1]}}, "from_the_gas": {"about": "Of an ideal gas that is trapped at every collision, and then either leaves or takes this step, on 15 sites a nm². It assumes a free way to where the path begins, which may be a ready hole in the layer, so the real chance may be orders of magnitude lower.", "collisions_per_site_and_s_at_10_Pa": [5300.0, 4800.0, 4400.0], "log10_chance_per_collision_if_the_way_in_is_free": {"rev-vdW-DF2": [-17.5, -15.2, -13.6], "r²SCAN+rVV10": [-14.3, -12.6, -11.3], "optB88-vdW": [-17.8, -15.4, -13.7], "RPBE": [-45.1, -38.0, -32.9], "range": [30.8, 25.4, 21.6], "range_without_RPBE": [3.5, 2.8, 2.4]}}}, "in_rev-vdW-DF2": {"apart": {"Ru(C6H6)(tmm)*": "it lies clear of the slab"}, "along_the_path": {"before": {"eV_against_the_top_on_the_structures_mesh": -1.27, "parting_C14–H15_Å": 1.09, "bonded": "it lies clear of the slab"}, "top": {"eV_against_the_top_on_the_structures_mesh": 0.0, "parting_C14–H15_Å": 1.57, "bonded": "H to 1 Ru (×2); C to 1 Ru"}, "after": {"eV_against_the_top_on_the_structures_mesh": -0.4, "parting_C14–H15_Å": 2.32, "bonded": "C to 1 Ru; H to 3 Ru"}}, "at_the_top": {"bonds_to_the_slab_Å": {"H13–Ru(s)": [2.0], "C14–Ru(s)": [2.16], "H15–Ru(s)": [1.65]}, "own_bonds_Å": {"Ru1–C2": 2.19, "Ru1–C5": 2.05, "C2–C5": 1.44, "Ru1–C6": 2.17, "C5–C6": 1.44, "Ru1–C9": 2.24, "C5–C9": 1.43, "Ru1–C12": 2.31, "Ru1–C14": 2.5, "C12–C14": 1.43, "Ru1–C16": 2.29, "C14–C16": 1.44, "Ru1–C18": 2.17, "C16–C18": 1.42, "Ru1–C20": 2.2, "C18–C20": 1.42, "Ru1–C22": 2.17, "C12–C22": 1.44, "C20–C22": 1.42}, "bader_charge_e": -0.26, "bader_charges_e": {"Ru1": 0.65, "C2": -0.14, "C5": -0.07, "C6": -0.13, "C9": -0.16, "C12": -0.16, "C14": -0.19, "C16": -0.11, "C18": -0.08, "C20": -0.07, "C22": -0.08}, "work_function_eV": {"the_layer_alone": 4.09, "with_it": 3.95}, "wavenumbers_cm-1": "823i 40 58 62 83 101 139 167 200 208 264 331 340 363 365 389 409 420 439 449 557 571 606 629 723 745 755 771 772 789 817 858 868 892 897 912 941 949 969 974 1004 1012 1019 1046 1121 1154 1239 1335 1338 1340 1354 1389 1447 1448 1451 1453 1455 1878 2816 3026 3029 3035 3080 3088 3111 3114 3115 3122 3226", "to_the_nearest_spectators_Å": ["H17–H(l) 1.70", "H13–H(l) 1.74", "H15–H(l) 1.80"], "structure_Å": "Ru1 0.00 0.00 4.43; C2 0.31 -1.84 5.57; H3 -0.51 -2.08 6.24; H4 0.70 -2.68 4.98; C5 1.20 -0.76 5.91; C6 0.54 0.37 6.50; H7 -0.28 0.20 7.20; H8 1.12 1.29 6.66; C9 2.15 -0.42 4.89; H10 2.61 -1.23 4.32; H11 2.77 0.47 5.02; C12 -1.04 -0.39 2.40; H13 -0.73 -1.34 1.90; C14 -0.33 0.81 2.09; H15 1.04 0.25 1.55; C16 -0.41 1.82 3.11; H17 0.16 2.73 3.01; C18 -1.30 1.72 4.21; H19 -1.35 2.55 4.92; C20 -2.13 0.58 4.40; H21 -2.82 0.51 5.24; C22 -1.90 -0.52 3.54; H23 -2.44 -1.46 3.72; Ru(s) -0.82 -1.40 -0.10; Ru(s) 0.55 0.91 0.12; H(l) 1.35 3.87 2.59; H(l) -1.59 -2.69 2.57; H(l) 2.55 0.06 2.51"}}, "notes": ["Ru(C6H6)(tmm)* is bound differently on the clean face (C to 1 Ru (×3)), so the two faces' values are of unlike states.", "In RPBE the reactant lies above the free molecule at this structure, so barriers and rates from that state mean little there."], "run_times": ["a search for a fragment's layers with the learned potential PET-MAD (180 atoms): 4,801 s on 16 vCPUs (Intel Xeon).", "anneals by molecular dynamics, and relaxations with a learned potential, and not DFT (150 atoms): 109 s on one shared H100.", "relaxations with a learned potential, and not DFT (150 atoms): 3 s on one shared H100.", "rev-vdW-DF2 relaxation of a slab in our DFT code, 4 runs (150 atoms): 424 to 1,070 s each on 16 vCPUs (Intel Xeon).", "rev-vdW-DF2 single point on a slab in our DFT code, with a search for lower electronic states, 3 runs (150 atoms): 98 to 1,345 s each on 16 vCPUs (AMD EPYC).", "a search for a fragment's poses with the learned potential PET-MAD (123 atoms): 1,322 s on 16 vCPUs (AMD EPYC).", "a search for a step's saddles with the learned potential PET-MAD, 2 runs (123 to 173 atoms): 1,390 to 3,964 s each on 16 vCPUs (AMD EPYC, Intel Xeon).", "a search for a fragment's poses among spectators with the learned potential PET-MAD (173 atoms): 988 s on 16 vCPUs (AMD EPYC).", "rev-vdW-DF2 search for a saddle and its ends in our DFT code, with the learned potential PET-MAD choosing the steps (173 atoms): 4,555 s on 16 vCPUs (Intel Xeon).", "r²SCAN+rVV10 single point on a slab in our DFT code, with a search for lower electronic states, 2 runs (150 to 173 atoms): 460 to 1,213 s each on 16 vCPUs (AMD EPYC, Intel Xeon).", "optB88-vdW single point on a slab in our DFT code, with a search for lower electronic states, 2 runs (150 to 173 atoms): 156 to 221 s each on 16 vCPUs (AMD EPYC, Intel Xeon).", "RPBE single point on a slab in our DFT code, with a search for lower electronic states, 2 runs (150 to 173 atoms): 133 to 181 s each on 16 vCPUs (Intel Xeon).", "a run of our DFT code that needed more memory (173 atoms): 522 s on 16 vCPUs (Intel Xeon).", "rev-vdW-DF2 single point on a slab in our DFT code, with a search for lower electronic states (173 atoms): 485 s on 32 vCPUs (AMD EPYC).", "rev-vdW-DF2 force constants of an adsorbate by finite differences in our DFT code, 4 runs (173 atoms): 1,435 to 3,478 s each on 16 vCPUs (AMD EPYC, Intel Xeon)."]}